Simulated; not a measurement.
{"formula": "Rh4PtZn5", "space_group": "P4/mmm", "property": "Bader charges", "method": {"name": "r²SCAN, with Bader's analysis of the density", "program": "our DFT code", "known_error": "In our tests on over 100 crystals, our DFT code's and VASP's mean charges of an element differed by 0.01 e in the median, and by about 0.3 e at most, in perchlorates, where our DFT code's match a calculation with all the electrons."}, "notes": ["Sites are numbered by element in the order of the structure's list, and are given only where an element's atoms differ by 0.05 e or more.", "A Bader charge is not an oxidation state: in a salt it's usually smaller, and in an alloy it also counts how the atoms share the space.", "Our own script averages the atoms' charges, and gives any maximum of the density on a bond between two like atoms of a non-metal or metalloid to those atoms.", "Electrons between the atoms, as in an electride, count as an atom's unless the density has a maximum there.", "The values leave out spin–orbit coupling."], "values": {"mean_charges_e": {"Rh": -0.47, "Pt": -0.67, "Zn": 0.51}, "charges_of_unlike_sites_e": {"Zn1": 0.47, "Zn2": 0.57, "Zn3": 0.47}, "mean_basin_volumes_Å3": {"Rh": 16.1, "Pt": 18.2, "Zn": 10.3}}, "structure": {"cell": {"a": 2.995, "c": 14.982}, "sites": [["Rh", "2g", 0, 0, 0.2026], ["Rh", "2g", 0, 0, 0.4011], ["Pt", "1a", 0, 0, 0], ["Zn", "1d", 0.5, 0.5, 0.5], ["Zn", "2h", 0.5, 0.5, 0.1051], ["Zn", "2h", 0.5, 0.5, 0.302]], "relaxed_in": "r²SCAN", "starting_structure": "a calculated one from the Alexandria database"}, "ground_state": {"method": "r²SCAN", "program": "our DFT code", "energy_above_hull_meV_per_atom": 12, "magnetic_order": "none"}, "run_times": {"this_property": ["Our DFT code, r²SCAN single point with Bader charges (10 atoms, 676 k-points): 26 s on 4 vCPUs (AMD EPYC)."]}}